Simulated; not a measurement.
{"material": "Ni(001) on YVO₄(100) (zircon structure)", "family": "metal films on oxides and halides", "design": {"metal": "Ni(001)", "substrate": "YVO4(100)"}, "interface": "Ni(001) on YVO₄(100) (zircon structure)", "metal_structure": "fcc", "model": "A clean film on a clean face, at 0 K. It is strained to a common cell with at least six of its atoms to a layer, and never to a smaller one or a multiple of that, even where the two lattices match, so it usually meets the face at many different sites. The work of adhesion is the work to part them, or twice the metal's surface energy if that is less. The contact angle follows from it by the Young–Dupré equation.", "method": "r²SCAN+rVV10 with PAW at 450 eV, in the DFT code. The learned potential PET-MAD searched for the face's reconstruction and the film's placing, and DFT relaxed the lowest that it found, with the ceramic's lower half held and the film's outer layers rigid. There is no dipole correction. Each material's crystal and surface energy, and an insulator's band edges, were calculated once beforehand, and aren't among this design's timed runs.", "check_against_measurements": {"summary": "The work of adhesion was compared with published wetting, mostly read at second hand (Harding 1970, Ogino 1973, Li 1992, Gladkikh 2015, and others). Nearly all is of liquid drops, whose works were divided by 0.78, the median ratio of the liquids' measured tensions to the calculated surface energies. On 46 pairs, changes were 0.73 J/m² off, against 0.84 for predicting none, but changes of substrate alone were no better than predicting none, and Fe, Co and Ni on silica came out about 1 J/m² too low. So the least change is supported only for a change of metal. A single contact angle, fitted to all pairs, does better, at 0.60. Pairs that reacted in the laboratory were left out, though some are allowed here, such as Ti on MgO. The angle was not scored, and the height and the barrier are unchecked. Three pairs that were found later, on Y₂O₃ and BaTiO₃, were missed by 0.4 to 0.6 J/m², and leave those figures nearly as they are. Only 16 of the listed crystals were compared, so the rest are unchecked, as are films of Sb, Bi and compounds.", "properties": {"work of adhesion": {"bar": "missed, with an error in a change of 0.73 J/m² where at most 0.45 was allowed, and 73% of signs right where 80% were needed", "least_change_taken_as_resolved": "0.8 J/m²"}}, "failed": {"a work of adhesion's change between two substrates": "an error in a change of 0.68 J/m², against a bar of 0.45 and 0.60 for predicting no change"}}, "warnings": ["A barrier below about 1 eV may be no barrier at all, since r²SCAN's Fermi level stops near its own conduction edge, which lies up to 0.8 eV below HSE06's.", "The pair was screened for reactions by a potential with no spin, which can miss this metal's.", "There is no Hubbard U, and no spin unless the metal is a magnet, so electrons that pass to the oxide's cations are poorly described."], "work_of_adhesion_J_per_m2": 1.15, "work_to_part_J_per_m2": 1.15, "work_to_part_before_sides_relax_J_per_m2": 1.41, "work_to_part_by_PET_MAD_J_per_m2": 0.81, "given_back_as_sides_relax_J_per_m2": {"film": 0.04, "ceramic": 0.22}, "contact_angle_degrees": 127, "metal_surface_energy_J_per_m2": 2.91, "ceramic_surface_energy_mean_of_both_faces_J_per_m2": 0.79, "first_layer_above_highest_ceramic_atom_angstrom": 1.59, "first_layer_to_nearest_ceramic_atom": {"Ni–O": {"least_angstrom": 1.82, "mean_angstrom": 2.55, "film_atoms": 15, "film_atoms_near_the_least": 7, "near_means_within_angstrom": 0.35}, "Ni–Y": {"least_angstrom": 3.02, "mean_angstrom": 3.59, "film_atoms": 15, "film_atoms_near_the_least": 4, "near_means_within_angstrom": 0.35}, "Ni–V": {"least_angstrom": 2.9, "mean_angstrom": 3.56, "film_atoms": 15, "film_atoms_near_the_least": 3, "near_means_within_angstrom": 0.35}}, "in_the_top_angstrom_of_a_cell_of_the_bare_face": "2 O", "area_angstrom2": 89.1, "film_principal_strains": [0.0235, -0.0338], "angle_as_laid_between_film_shortest_in_plane_bond_and_face_shortest_repeat_degrees": 0.0, "k_mesh": [4, 2, 1], "electron_barrier_with_HSE06_edges_eV": 0.46, "ceramic_HSE06_gap_on_its_mesh_eV": 4.5, "barrier_range_over_the_middle_atoms_eV": 0.27, "barrier_definition": "The bulk's HSE06 conduction edge, lined up on the electrostatic potential at the slab's middle atoms, less the slab's r²SCAN+rVV10 Fermi level. The range is the span of those atoms' line-ups. That span is between single sites of a thin, relaxed slab, and isn't the mean's error. In 173 test designs the innermost atoms alone moved the mean by at most about 0.25 eV.", "bulk_HSE06_and_r2SCAN_edges_seconds_on_16_CPUs": 278, "crystals": ["YVO₄ is indexed in I41/amd, with a = 7.105 Å, c = 6.272 Å, as DFT relaxed it. It started from the Crystallography Open Database's entry 9009764, which PET-MAD relaxed first."], "structure_relaxed_by_PET_MAD": {"cell_angstrom": [[0.0, 7.105, 0.0], [-12.544, 0.0, 0.0], [0.0, 0.0, 27.538]], "elements": ["O", "O", "O", "O", "Y", "Y", "Y", "Y", "V", "V", "O", "O", "V", "V", "O", "O", "O", "O", "O", "O", "O", "O", "O", "O", "O", "O", "O", "O", "Y", "Y", "Y", "Y", "V", "V", "V", "V", "O", "O", "O", "O", "O", "O", "O", "O", "O", "O", "O", "O", "O", "O", "O", "O", "Y", "Y", "Y", "Y", "V", "V", "V", "V", "O", "O", "O", "O", "O", "O", "O", "O", "O", "O", "O", "O", "Ni", "Ni", "Ni", "Ni", "Ni", "Ni", "Ni", "Ni", "Ni", "Ni", "Ni", "Ni", "Ni", "Ni", "Ni", "Ni", "Ni", "Ni", "Ni", "Ni", "Ni", "Ni", "Ni", "Ni", "Ni", "Ni", "Ni", "Ni", "Ni", "Ni", "Ni", "Ni", "Ni", "Ni", "Ni", "Ni", "Ni", "Ni", "Ni", "Ni", "Ni", "Ni", "Ni", "Ni", "Ni", "Ni", "Ni", "Ni", "Ni", "Ni", "Ni", "Ni", "Ni", "Ni", "Ni", "Ni", "Ni", "Ni", "Ni", "Ni"], "positions_angstrom": [[-1.967, 0.005, 5.5], [-8.239, 0.005, 5.5], [-2.737, 3.553, 5.5], [-9.009, 3.553, 5.5], [-4.665, 3.552, 6.821], [-10.937, 3.552, 6.821], [-6.311, 0.001, 6.82], [-0.039, 0.001, 6.82], [-3.121, 0.001, 6.69], [-9.393, 0.001, 6.69], [-4.264, 5.805, 6.63], [-10.536, 5.805, 6.63], [-1.582, 3.554, 6.689], [-7.854, 3.554, 6.689], [-4.265, 1.301, 6.636], [-10.537, 1.301, 6.636], [-0.437, 2.254, 6.631], [-6.709, 2.254, 6.631], [-0.438, 4.854, 6.63], [-6.71, 4.854, 6.63], [-2.064, 7.101, 8.069], [-8.335, 7.101, 8.069], [-2.638, 3.553, 8.068], [-8.91, 3.553, 8.068], [-5.8, 7.104, 9.008], [-12.072, 7.104, 9.008], [-5.176, 3.552, 9.008], [-11.448, 3.552, 9.008], [-1.568, 0.0, 10.316], [-7.84, 0.0, 10.316], [-3.136, 3.552, 10.316], [-9.408, 3.552, 10.316], [-6.272, 3.552, 10.316], [0.0, 3.552, 10.316], [-4.704, 0.0, 10.316], [-10.976, 0.0, 10.316], [-1.09, 4.863, 10.316], [-7.362, 4.863, 10.316], [-3.614, 5.794, 10.316], [-9.886, 5.794, 10.316], [-1.09, 2.241, 10.316], [-7.362, 2.241, 10.316], [-3.614, 1.311, 10.316], [-9.886, 1.311, 10.316], [-5.16, 3.554, 11.633], [-11.477, 3.553, 11.672], [-5.804, 0.003, 11.636], [-12.067, 0.004, 11.651], [-2.639, 3.562, 12.656], [-8.974, 3.557, 12.639], [-2.014, 7.118, 12.645], [-8.344, 7.123, 12.519], [-4.745, 3.568, 13.822], [-11.023, 3.564, 13.89], [-6.263, 7.12, 13.819], [0.009, 7.117, 13.857], [-3.142, 7.12, 13.928], [-9.427, 7.117, 13.826], [-1.623, 3.568, 14.022], [-7.833, 3.569, 13.901], [-4.232, 1.327, 13.855], [-10.528, 1.334, 13.883], [-0.519, 2.255, 14.029], [-6.737, 2.256, 13.86], [-4.232, 5.809, 13.86], [-10.526, 5.795, 13.874], [-0.518, 4.878, 14.017], [-6.739, 4.881, 13.837], [-2.038, 0.02, 15.3], [-8.241, 0.008, 15.057], [-2.876, 3.578, 15.287], [-8.873, 3.583, 15.308], [-15.866, 9.51, 16.805], [-13.257, 9.517, 16.868], [-10.878, 9.504, 16.922], [-8.348, 9.514, 16.823], [-18.351, 9.508, 16.88], [-15.866, 7.139, 16.778], [-13.31, 7.137, 16.787], [-10.882, 7.139, 16.901], [-8.322, 7.141, 16.867], [-18.33, 7.138, 16.921], [-15.866, 11.87, 16.802], [-13.258, 11.861, 16.87], [-10.878, 11.878, 16.92], [-8.347, 11.867, 16.822], [-18.35, 11.874, 16.878], [-17.107, 10.691, 18.573], [-14.589, 10.691, 18.554], [-12.092, 10.691, 18.602], [-9.581, 10.692, 18.584], [-7.07, 10.692, 18.562], [-17.062, 8.33, 18.535], [-14.596, 8.327, 18.546], [-12.111, 8.312, 18.577], [-9.576, 8.322, 18.567], [-7.088, 8.334, 18.555], [-17.062, 5.948, 18.535], [-14.596, 5.951, 18.546], [-12.111, 5.965, 18.577], [-9.576, 5.957, 18.567], [-7.087, 5.945, 18.554], [-15.851, 9.507, 20.304], [-13.342, 9.507, 20.304], [-10.834, 9.507, 20.304], [-8.325, 9.507, 20.304], [-18.36, 9.507, 20.304], [-15.851, 7.139, 20.304], [-13.342, 7.139, 20.304], [-10.834, 7.139, 20.304], [-8.325, 7.139, 20.304], [-18.36, 7.139, 20.304], [-15.851, 11.875, 20.304], [-13.342, 11.875, 20.304], [-10.834, 11.875, 20.304], [-8.325, 11.875, 20.304], [-18.36, 11.875, 20.304], [-17.105, 10.691, 22.038], [-14.597, 10.691, 22.038], [-12.088, 10.691, 22.038], [-9.579, 10.691, 22.038], [-7.071, 10.691, 22.038], [-17.105, 8.323, 22.038], [-14.597, 8.323, 22.038], [-12.088, 8.323, 22.038], [-9.579, 8.323, 22.038], [-7.071, 8.323, 22.038], [-17.105, 5.955, 22.038], [-14.597, 5.955, 22.038], [-12.088, 5.955, 22.038], [-9.579, 5.955, 22.038], [-7.071, 5.955, 22.038]]}, "structure_relaxed_by_DFT": {"cell_angstrom": [[0.0, 7.105, 0.0], [-12.544, 0.0, 0.0], [0.0, 0.0, 27.538]], "elements": ["O", "O", "O", "O", "Y", "Y", "Y", "Y", "V", "V", "O", "O", "V", "V", "O", "O", "O", "O", "O", "O", "O", "O", "O", "O", "O", "O", "O", "O", "Y", "Y", "Y", "Y", "V", "V", "V", "V", "O", "O", "O", "O", "O", "O", "O", "O", "O", "O", "O", "O", "O", "O", "O", "O", "Y", "Y", "Y", "Y", "V", "V", "V", "V", "O", "O", "O", "O", "O", "O", "O", "O", "O", "O", "O", "O", "Ni", "Ni", "Ni", "Ni", "Ni", "Ni", "Ni", "Ni", "Ni", "Ni", "Ni", "Ni", "Ni", "Ni", "Ni", "Ni", "Ni", "Ni", "Ni", "Ni", "Ni", "Ni", "Ni", "Ni", "Ni", "Ni", "Ni", "Ni", "Ni", "Ni", "Ni", "Ni", "Ni", "Ni", "Ni", "Ni", "Ni", "Ni", "Ni", "Ni", "Ni", "Ni", "Ni", "Ni", "Ni", "Ni", "Ni", "Ni", "Ni", "Ni", "Ni", "Ni", "Ni", "Ni", "Ni", "Ni", "Ni", "Ni", "Ni", "Ni"], "positions_angstrom": [[-1.967, 0.005, 5.5], [-8.239, 0.005, 5.5], [-2.737, 3.553, 5.5], [-9.009, 3.553, 5.5], [-4.665, 3.552, 6.821], [-10.937, 3.552, 6.821], [-6.311, 0.001, 6.82], [-0.039, 0.001, 6.82], [-3.121, 0.001, 6.69], [-9.393, 0.001, 6.69], [-4.264, 5.805, 6.63], [-10.536, 5.805, 6.63], [-1.582, 3.554, 6.689], [-7.854, 3.554, 6.689], [-4.265, 1.301, 6.636], [-10.537, 1.301, 6.636], [-0.437, 2.254, 6.631], [-6.709, 2.254, 6.631], [-0.438, 4.854, 6.63], [-6.71, 4.854, 6.63], [-2.064, 7.101, 8.069], [-8.335, 7.101, 8.069], [-2.638, 3.553, 8.068], [-8.91, 3.553, 8.068], [-5.8, 7.104, 9.008], [-12.072, 7.104, 9.008], [-5.176, 3.552, 9.008], [-11.448, 3.552, 9.008], [-1.568, 0.0, 10.316], [-7.84, 0.0, 10.316], [-3.136, 3.552, 10.316], [-9.408, 3.552, 10.316], [-6.272, 3.552, 10.316], [0.0, 3.552, 10.316], [-4.704, 0.0, 10.316], [-10.976, 0.0, 10.316], [-1.09, 4.863, 10.316], [-7.362, 4.863, 10.316], [-3.614, 5.794, 10.316], [-9.886, 5.794, 10.316], [-1.09, 2.241, 10.316], [-7.362, 2.241, 10.316], [-3.614, 1.311, 10.316], [-9.886, 1.311, 10.316], [-5.166, 3.553, 11.618], [-11.478, 3.554, 11.65], [-5.797, 0.001, 11.624], [-12.06, 0.002, 11.635], [-2.657, 3.565, 12.607], [-8.984, 3.561, 12.592], [-1.994, 7.115, 12.591], [-8.32, 7.118, 12.483], [-4.745, 3.566, 13.83], [-11.019, 3.565, 13.89], [-6.265, 7.117, 13.827], [0.0, 7.118, 13.855], [-3.141, 7.119, 13.871], [-9.435, 7.116, 13.772], [-1.629, 3.567, 13.971], [-7.833, 3.566, 13.853], [-4.23, 1.328, 13.802], [-10.534, 1.337, 13.849], [-0.524, 2.255, 13.959], [-6.738, 2.252, 13.808], [-4.229, 5.803, 13.809], [-10.536, 5.791, 13.842], [-0.522, 4.877, 13.96], [-6.735, 4.877, 13.796], [-2.043, 0.021, 15.243], [-8.27, 0.003, 15.019], [-2.885, 3.573, 15.236], [-8.871, 3.578, 15.255], [-15.87, 9.495, 16.78], [-13.267, 9.514, 16.873], [-10.874, 9.506, 16.916], [-8.353, 9.497, 16.806], [-18.352, 9.502, 16.877], [-15.905, 7.135, 16.758], [-13.316, 7.137, 16.777], [-10.878, 7.141, 16.897], [-8.299, 7.142, 16.843], [-18.338, 7.139, 16.916], [-15.869, 11.878, 16.778], [-13.266, 11.865, 16.871], [-10.873, 11.879, 16.914], [-8.351, 11.886, 16.803], [-18.351, 11.879, 16.876], [-17.102, 10.69, 18.558], [-14.593, 10.69, 18.534], [-12.097, 10.692, 18.598], [-9.584, 10.693, 18.563], [-7.074, 10.692, 18.547], [-17.062, 8.333, 18.539], [-14.6, 8.327, 18.532], [-12.117, 8.312, 18.577], [-9.575, 8.324, 18.564], [-7.086, 8.335, 18.551], [-17.061, 5.942, 18.538], [-14.6, 5.948, 18.531], [-12.116, 5.966, 18.576], [-9.575, 5.955, 18.563], [-7.086, 5.943, 18.551], [-15.852, 9.507, 20.321], [-13.343, 9.507, 20.321], [-10.834, 9.507, 20.321], [-8.326, 9.507, 20.321], [-18.36, 9.507, 20.321], [-15.852, 7.139, 20.321], [-13.343, 7.139, 20.321], [-10.834, 7.139, 20.321], [-8.326, 7.139, 20.321], [-18.36, 7.139, 20.321], [-15.852, 11.875, 20.321], [-13.343, 11.875, 20.321], [-10.834, 11.875, 20.321], [-8.326, 11.875, 20.321], [-18.36, 11.875, 20.321], [-17.106, 10.691, 22.055], [-14.597, 10.691, 22.055], [-12.089, 10.691, 22.055], [-9.58, 10.691, 22.055], [-7.071, 10.691, 22.055], [-17.106, 8.323, 22.055], [-14.597, 8.323, 22.055], [-12.089, 8.323, 22.055], [-9.58, 8.323, 22.055], [-7.071, 8.323, 22.055], [-17.106, 5.955, 22.055], [-14.597, 5.955, 22.055], [-12.089, 5.955, 22.055], [-9.58, 5.955, 22.055], [-7.071, 5.955, 22.055]]}, "run_times": ["search of a film's placings with PET-MAD (132 atoms): 108 s on 16 vCPUs (AMD EPYC).", "r²SCAN+rVV10 relaxation of a slab (132 atoms): 395 s on 60 vCPUs (Intel Xeon).", "r²SCAN+rVV10 relaxation of a slab, 4 runs (60 to 72 atoms): 73 to 652 s each on 16 vCPUs (AMD EPYC, Intel Xeon).", "r²SCAN+rVV10 levels of a slab (132 atoms): 197 s on 60 vCPUs (Intel Xeon)."]}